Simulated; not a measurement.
{"material": "amorphous Si₆₃Zn₃₇ oxide", "family": "optical oxide films and glasses", "design": {"base": "Si", "second": "Zn", "second_percent": 37, "third": null, "third_percent": 0, "fourth": null, "fourth_percent": 0}, "nominal_atomic_percent": {"O": 61.98, "Si": 23.95, "Zn": 14.07}, "method": "One cell of this glass, which learned potentials quenched from the melt and DFT then relaxed. One cell's values scatter about the glass's. Springs kept the hot anions from pairing. So fast a quench leaves more disorder than a real glass has, and the composition may really crystallise or unmix. VASP then calculated the cells in r²SCAN+rVV10 at one k-point, without spin. A cell counts as relaxed if no force is over 0.15 eV/Å. A learned potential proposes how the ions follow a strain or a field, and directions in which it slides are pinned. That can leave one cell's modulus a fifth too high. The moduli are Voigt's averages, an upper bound. Neighbours are counted within 1.32 times the cation's usual distance to its three nearest anions, and their means are over the cations. The mean bond length averages each kind of bond's median. The formation energy is from the elements' crystals and molecules, whose runs had their own cutoff and k-meshes, with no correction. The electrons' responses are plain r²SCAN's. The spectrum is of independent electrons on a finer mesh, with the empty bands raised by HSE06's shift. Tauc's line is fitted where α is 30,000 to 200,000 per cm, and no gap is given where it ends well below the cells' lowest transitions. The index is at 633 nm, from ε∞ in a finite field, with that spectrum's dispersion.", "check_against_measurements": {"summary": "Against measurements on dense films and bulk glasses of oxides and oxynitrides, this method's mean error, and its root-mean-square error in a change, were: density 1% low and 5% (45 cases); Young's modulus 18% low and 21% (29 cases); index 1% high and 3% (34 cases); dielectric constant κ 3% low and 37% (76 cases); Tauc gap 13% low and 23% (31 cases, and 1 with no value). Over amorphous materials of all sorts, they were 1% high and 2% for 50 bond lengths, and 1% high and 13% for 53 coordination numbers. No formation energy or thermal conductivity was compared.", "properties": {"density": {"bar": "met", "least_change_taken_as_resolved": "12%"}, "Young's modulus": {"bar": "missed, with an error in a change of 21% (23% among films), against a bar of 11% and 64% for predicting no change", "least_change_taken_as_resolved": "26%"}, "refractive index": {"bar": "missed, with an error in a change of 4.1% among films, against a bar of 3.5% and 19% for predicting no change", "least_change_taken_as_resolved": "7%"}, "dielectric constant κ": {"bar": "missed, with an error in a change of 37% (45% among films), against a bar of 15% and 90% for predicting no change", "least_change_taken_as_resolved": "57%"}, "Tauc gap": {"bar": "missed, with an error in a change of 23%, against a bar of 9% and 39% for predicting no change", "least_change_taken_as_resolved": "26%"}, "mean bond length": {"bar": "missed, with an error in a change of 2.7% among films, against a bar of 2% and 22% for predicting no change", "least_change_taken_as_resolved": "4%"}, "mean coordination number": {"bar": "missed, with an error in a change of 13% (15% among films), against a bar of 10% and 69% for predicting no change", "least_change_taken_as_resolved": "17%"}}}, "atoms_in_the_cell": {"O": 62, "Si": 24, "Zn": 14}, "density_g_per_cm3": 3.138, "youngs_modulus_gpa": 59.66, "mean_coordination": 4.026, "mean_bond_length_angstrom": 1.751, "formation_energy_ev_per_atom": -2.568, "static_dielectric_constant": 7.084, "refractive_index": 1.596, "tauc_gap_ev": 4.575, "bulk_modulus_gpa": 49.421, "shear_modulus_gpa": 22.967, "electronic_dielectric_constant": 2.51, "hse06_gap_between_levels_at_gamma_ev": 4.881, "failures": [], "structure_from_the_learned_potential": {"cubic_cell_side_angstrom": 11.135, "positions_angstrom": {"O": [[3.857, 9.163, 6.696], [6.865, 7.645, 4.024], [6.428, 1.691, 5.031], [10.657, 10.241, 7.784], [8.68, 0.954, 6.3], [8.558, 3.621, 6.633], [2.294, 0.623, 3.097], [0.825, 8.048, 6.66], [5.986, 10.967, 1.987], [3.664, 1.675, 5.016], [3.507, 8.336, 10.555], [2.467, 3.105, 8.158], [5.844, 5.275, 8.006], [10.722, 0.882, 2.862], [8.306, 0.649, 3.731], [4.66, 6.169, 0.329], [8.408, 1.807, 8.671], [6.359, 5.443, 5.406], [10.571, 7.535, 1.809], [6.077, 7.883, 10.051], [3.498, 10.333, 1.392], [5.72, 5.632, 2.748], [0.539, 2.809, 10.684], [0.325, 7.852, 4.197], [1.11, 9.531, 2.252], [4.526, 9.573, 3.755], [9.402, 8.037, 5.878], [10.73, 2.253, 7.372], [7.0, 1.649, 0.313], [4.847, 3.673, 1.258], [3.981, 6.04, 6.422], [2.558, 6.619, 8.723], [1.569, 9.029, 8.949], [10.776, 5.757, 5.744], [3.236, 0.457, 7.862], [8.645, 11.022, 1.354], [6.92, 10.253, 10.774], [3.863, 1.791, 10.066], [6.189, 7.715, 6.758], [0.394, 5.217, 0.863], [10.112, 0.688, 10.353], [9.76, 9.592, 3.233], [5.181, 10.038, 8.837], [1.296, 0.415, 0.605], [5.302, 0.197, 6.579], [1.108, 7.425, 10.922], [10.707, 5.075, 8.855], [5.305, 8.515, 1.382], [1.348, 1.016, 9.183], [1.114, 2.348, 4.577], [9.787, 3.153, 3.854], [5.049, 2.923, 6.85], [9.481, 3.495, 0.697], [10.349, 7.786, 8.627], [8.207, 5.342, 3.506], [8.293, 6.333, 8.544], [1.598, 0.022, 5.64], [0.652, 3.063, 2.119], [7.226, 10.11, 5.322], [9.673, 6.554, 10.765], [6.979, 5.121, 0.415], [7.83, 9.451, 8.557]], "Si": [[11.023, 6.699, 0.511], [9.388, 0.021, 2.772], [7.106, 0.126, 0.873], [5.583, 6.235, 6.671], [11.105, 2.402, 3.43], [2.855, 1.649, 8.885], [9.108, 2.22, 7.252], [9.803, 6.328, 9.138], [5.019, 1.628, 5.858], [4.843, 7.746, 0.064], [4.808, 9.833, 2.236], [11.113, 3.674, 0.813], [11.087, 8.635, 2.864], [0.501, 1.15, 10.559], [10.857, 7.326, 5.613], [4.32, 10.449, 7.525], [2.185, 1.098, 4.632], [0.263, 8.834, 8.012], [6.791, 6.057, 3.887], [7.59, 0.538, 5.158], [6.507, 9.41, 9.483], [2.031, 10.811, 1.844], [5.517, 5.089, 1.224], [2.21, 7.754, 9.787]], "Zn": [[8.318, 8.77, 4.448], [8.713, 2.165, 10.574], [9.122, 10.939, 8.826], [5.158, 2.283, 0.114], [6.723, 3.814, 6.82], [2.864, 7.56, 7.045], [5.507, 9.019, 5.251], [0.601, 3.673, 8.304], [3.759, 4.371, 7.495], [8.1, 7.936, 7.33], [6.838, 5.891, 9.715], [0.597, 0.591, 7.08], [9.514, 4.565, 5.034], [8.381, 4.606, 1.771]]}}, "structure_relaxed_by_dft": {"cubic_cell_side_angstrom": 11.095, "positions_angstrom": {"O": [[3.833, 9.152, 6.64], [6.816, 7.637, 4.028], [6.387, 1.714, 4.986], [10.603, 10.199, 7.735], [8.626, 0.964, 6.286], [8.53, 3.633, 6.581], [2.306, 0.669, 3.054], [0.83, 8.018, 6.627], [5.984, 10.919, 2.0], [3.626, 1.68, 5.027], [3.496, 8.246, 10.522], [2.45, 3.116, 8.14], [5.782, 5.266, 8.021], [10.697, 0.903, 2.822], [8.3, 0.704, 3.72], [4.712, 6.104, 0.331], [8.345, 1.851, 8.639], [6.342, 5.441, 5.433], [10.508, 7.56, 1.788], [6.074, 7.845, 10.019], [3.505, 10.317, 1.347], [5.711, 5.578, 2.781], [0.549, 2.806, 10.588], [0.333, 7.786, 4.167], [1.136, 9.509, 2.26], [4.476, 9.549, 3.742], [9.37, 7.953, 5.844], [10.685, 2.25, 7.341], [6.979, 1.652, 0.326], [4.814, 3.617, 1.306], [3.957, 6.039, 6.385], [2.537, 6.559, 8.666], [1.563, 8.985, 8.917], [10.796, 5.694, 5.758], [3.225, 0.483, 7.781], [8.624, 10.959, 1.353], [6.883, 10.229, 10.728], [3.845, 1.761, 10.024], [6.155, 7.717, 6.777], [0.337, 5.214, 0.885], [10.061, 0.678, 10.288], [9.75, 9.584, 3.259], [5.137, 9.99, 8.809], [1.28, 0.412, 0.581], [5.322, 0.222, 6.572], [1.082, 7.38, 10.864], [10.642, 5.03, 8.886], [5.288, 8.47, 1.388], [1.338, 0.989, 9.113], [1.084, 2.356, 4.554], [9.777, 3.252, 3.682], [5.021, 2.937, 6.845], [9.472, 3.428, 0.71], [10.295, 7.74, 8.57], [8.202, 5.354, 3.566], [8.232, 6.27, 8.508], [1.552, 0.004, 5.57], [0.747, 3.029, 2.05], [7.198, 10.083, 5.269], [9.586, 6.567, 10.725], [7.007, 5.011, 0.48], [7.796, 9.418, 8.509]], "Si": [[10.941, 6.695, 0.506], [9.366, 0.038, 2.767], [7.09, 0.127, 0.873], [5.548, 6.237, 6.683], [11.094, 2.427, 3.354], [2.841, 1.649, 8.833], [9.064, 2.235, 7.223], [9.738, 6.296, 9.109], [4.996, 1.649, 5.847], [4.846, 7.688, 0.07], [4.791, 9.799, 2.223], [0.005, 3.656, 0.78], [11.063, 8.618, 2.861], [0.491, 1.138, 10.487], [10.838, 7.264, 5.589], [4.312, 10.424, 7.483], [2.163, 1.107, 4.601], [0.255, 8.799, 7.975], [6.766, 6.042, 3.914], [7.546, 0.557, 5.129], [6.476, 9.373, 9.442], [2.041, 10.793, 1.818], [5.532, 5.015, 1.261], [2.197, 7.693, 9.741]], "Zn": [[8.304, 8.738, 4.428], [8.67, 2.18, 10.526], [9.07, 10.897, 8.776], [5.113, 2.241, 0.141], [6.699, 3.822, 6.823], [2.842, 7.55, 6.986], [5.483, 8.982, 5.221], [0.587, 3.649, 8.313], [3.732, 4.405, 7.511], [8.071, 7.889, 7.299], [6.824, 5.825, 9.749], [0.585, 0.588, 7.034], [9.49, 4.556, 5.015], [8.418, 4.457, 1.91]]}}, "run_times": ["melt and quench on the learned potential PET-MAD-S 1.6 (with VASP's single points, to correct its pressure), 6 runs (100 atoms): 8,144 to 8,860 s each on 4 vCPUs (AMD EPYC).", "r²SCAN+rVV10 relaxation in VASP, 6 runs (100 atoms): 645 to 2,121 s each on 16 vCPUs (AMD EPYC, Intel Xeon).", "r²SCAN response to a field in VASP, 4 runs (100 atoms): 1,252 to 1,984 s each on 16 vCPUs (AMD EPYC).", "r²SCAN+rVV10 force constants in VASP, 4 runs (100 atoms): 1,203 to 1,679 s each on 16 vCPUs (AMD EPYC).", "r²SCAN+rVV10 elastic constants in VASP, 6 runs (100 atoms): 1,533 to 2,630 s each on 16 vCPUs (AMD EPYC, Intel Xeon).", "HSE06 levels in VASP, 4 runs (100 atoms): 194 to 347 s each on 16 vCPUs (AMD EPYC, Intel Xeon).", "r²SCAN optical spectrum in VASP, 4 runs (100 atoms): 463 to 755 s each on 16 vCPUs (AMD EPYC, Intel Xeon).", "r²SCAN response to a field in VASP (again, by damped steps, as the Born charges had missed their sum rule), 2 runs (100 atoms): 2,606 to 3,045 s each on 16 vCPUs (AMD EPYC)."]}